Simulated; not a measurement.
{"formula": "Rb2Tl2CdBr6", "space_group": "C2/m", "property": "relaxed structure and formation energy", "method": {"name": "r²SCAN+rVV10", "program": "our DFT code"}, "notes": ["A learned potential took the relaxation's first steps, and DFT finished it. No distortion of lower symmetry was looked for, except any that an order of spins or orbitals brings, so the crystal may be unstable against one.", "The values with spin–orbit coupling rest on a further run, with no atom moved. All the others leave it out. In our tests on six compounds, our DFT code and VASP differed by 0.01 eV per atom on average in the coupling's effect on the formation energy.", "The hull is built from a list of measured and predicted phases of these elements, in the same method. Most of those were relaxed by a learned potential and then loosely by DFT, which in a few left the potential's cell as it was.", "Without spin–orbit coupling, which lowers free atoms of Tl, Pb, Bi and Po, the cohesive energy is too high.", "A label such as Br1 counts that element's sites, in the structure's order.", "The formation energy is relative to bcc Rb, hcp Tl, hcp Cd and solid Br₂.", "Our list of phases has no other structure of this formula, so none was compared.", "Without spin–orbit coupling, the gap in r²SCAN+rVV10 of a halide of Tl or Pb is typically about 10% too narrow.", "With spin–orbit coupling a gap in r²SCAN+rVV10 is usually too narrow, so it needn't be nearer the real one than the gap without."], "structure": {"cell": {"a": 8.452, "b": 13.449, "c": 7.582, "beta": 110.38}, "sites": [["Rb", "4g", 0, 0.3431, 0], ["Tl", "4h", 0, 0.1848, 0.5], ["Cd", "2a", 0, 0, 0], ["Br", "4i", 0.1867, 0, 0.7584], ["Br", "8j", 0.2175, 0.1443, 0.2269]], "relaxed_in": "r²SCAN+rVV10", "before_relaxation": {"source": "a calculated one from the Alexandria database", "space_group": "C2/m", "cell": {"a": 8.549, "b": 13.736, "c": 7.916, "beta": 109.97}, "sites": [["Rb", "4g", 0, 0.3407, 0], ["Tl", "4h", 0, 0.1775, 0.5], ["Cd", "2a", 0, 0, 0], ["Br", "4i", 0.1891, 0, 0.7671], ["Br", "8j", 0.2141, 0.1448, 0.2245]]}}, "values": {"formation_energy_eV_per_atom": -1.314, "energy_above_hull_meV_per_atom": 62, "cohesive_energy_eV_per_atom": 2.82, "band_gap_eV": 3.26, "gap_is_direct": true, "least_direct_gap_eV": 3.26, "density_g_per_cm3": 4.82, "volume_Å3_per_atom": 36.73, "magnetic_order": "none", "formation_energy_with_spin_orbit_eV_per_atom": -1.281, "band_gap_with_spin_orbit_eV": 3.11, "least_direct_gap_with_spin_orbit_eV": 3.11, "dimensions_of_bonding": 3, "is_polar": false, "nearest_neighbours_Å": {"Cd–Br": 2.8, "Tl–Br": 3.22, "Rb–Br": 3.36}, "neighbours": {"Rb": "6 Br (2 at 3.36, 2 at 3.38 and 2 at 3.40 Å) [RbBr₆ octahedron, angles 72 to 104°]", "Tl": "6 Br (2 at 3.22, 2 at 3.26 and 2 at 3.44 Å) [TlBr₆ octahedron, angles 75 to 99°]", "Cd": "6 Br (2 at 2.80 and 4 at 2.81 Å) [CdBr₆ octahedron]", "Br1": "1 Cd at 2.80 Å, 2 Tl at 3.22 Å and 2 Rb at 3.38 Å", "Br2": "1 Cd at 2.81 Å, 2 Tl at 3.26 and 3.44 Å and 2 Rb at 3.36 and 3.40 Å"}, "lowest_mixture_of_other_formulas": [{"formula": "TlBr", "space_group": "Pm-3m", "share_of_atoms": 0.364, "formation_energy_eV_per_atom": -0.954, "structure_is_from": "the Materials Project"}, {"formula": "Rb4CdBr6", "space_group": "R-3c", "share_of_atoms": 0.333, "formation_energy_eV_per_atom": -1.758, "structure_is_from": "the Materials Project"}, {"formula": "RbCdBr3", "space_group": "Pnma", "share_of_atoms": 0.303, "formation_energy_eV_per_atom": -1.463, "structure_is_from": "the Materials Project"}], "energy_above_that_mixture_meV_per_atom": 62}, "notes_on_the_results": {"notes": ["Through its 6 Br, Tl shares edges with 3 Tl and 2 Cd, and corners with 2 Cd. Through its 6 Br, Cd shares edges with 4 Tl, and corners with 4 Tl. That count leaves out Rb.", "No moments survive from a start with parallel spins.", "The band gap is direct, at a point near k = (0.57, 0, −0.02). The conduction bands are as low at the zone-boundary point k = (0, 0, 0.5), to within 0.01 eV. Here k is in the reciprocal axes of the conventional cell."], "on_the_method": {"known_error": "On compounds with a large volume per atom in our tests, it missed measured formation enthalpies by 0.06 eV per atom and volumes by 1.7% on average. Its competing phases and elements may have used any of our builds. Put on one zero, their energies agreed within 0.13 meV per atom in nine of ten, but about one magnetic run in fifty ended in another state."}}, "run_times": {"relaxation_and_ground_state": ["The learned potential PET-MAD, first guess at the structure, which DFT may not use (11 atoms): 9 s on 4 vCPUs (Intel Xeon).", "Our DFT code, r²SCAN+rVV10 single point, 2 runs (11 atoms, 3×3×3 k-mesh): 9 s and 18 s (spin-polarised) on 4 vCPUs (Intel Xeon).", "Our DFT code, r²SCAN+rVV10 relaxation, 2 runs (11 atoms): 11 s (96 k-points, 2 steps) and 14 s (3×3×3 k-mesh, 7 steps) on 16 vCPUs (Intel Xeon).", "Our DFT code, r²SCAN+rVV10 single point with band energies, 2 runs (11 atoms, 3×3×3 k-mesh): 8 s (bands at 81 k-points) and 23 s (bands at 29 k-points) on 16 vCPUs (Intel Xeon).", "Our DFT code, r²SCAN+rVV10 single point with band energies (11 atoms, 3×3×3 k-mesh, bands at 22 k-points): 14 s on 4 vCPUs (Intel Xeon).", "Our DFT code, r²SCAN+rVV10+SOC single point with band energies, 2 runs (11 atoms, 3×3×3 k-mesh): 21 s (with a search for the band edges over many further k-points) and 30 s (bands at 12 k-points) on 16 vCPUs (Intel Xeon).", "Together these used 32 vCPU-minutes."]}}